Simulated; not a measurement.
{"fragment": "CH3", "formula": "CH3", "face": "β-Mo₂N(001)", "about": "Part of a network of reactions for the thermal atomic layer deposition of Mo2N on itself. The slab was cut from the crystal at rev-vdW-DF2's lattice (a = 4.244, c = 7.987 Å), and is 10.3 Å thick, with its lowest 67% of atoms held and Mo and N outermost. In rev-vdW-DF2 it had the lowest surface energy of 12 endings with the film's own formula, of 8 low-index faces that aren't polar, each in its smallest cell. In rev-vdW-DF2's tests of this slab with Cl, CO and an adatom, a finer k-mesh than the energies' moved an energy of adsorption by up to 0.03 eV (1.3%), a wider cell (where the site was the same) by 0.01 eV (0.4%), and more held layers by 0.01 eV (0.6%), where the percentages are of those energies' mean size. In rev-vdW-DF2 3.5% of the bulk crystal's phonon modes are imaginary, down to 125i cm⁻¹, so it may distort, though this slab didn't. By that functional's static energies this ending would take up more N wherever the film is stable, so a lone fragment here binds to a face that would probably be partly covered. Vibrations are taken on a rigid slab, so by the reduced mass the stretch of a bond to one of its N, other than H's, can be a quarter or more too low. The film is taken to be this form of the crystal, though it may grow in another, or be amorphous.", "method": "Plane-wave PAW DFT. rev-vdW-DF2 made the structures and vibrations, from starts that learned potentials proposed, and r²SCAN+rVV10, optB88-vdW and RPBE are single points on those structures. optB88-vdW is close kin to rev-vdW-DF2, so their agreement shows little, and RPBE has no dispersion, so it binds large fragments too weakly. A star marks what is adsorbed. Each fragment is alone in its cell on a clean face, where a film that grows is crowded and rough. Energies are electronic, with no zero-point energy unless they say so. The slab is Mo72N36, with its lowest 72 atoms held, in a cell of 1.08 nm² by 25 Å, with a dipole correction. Its k-mesh is 2×2 shifted for structures and 3×3 shifted for energies, which are extrapolated from a Gaussian smearing of 0.2 eV. Each energy had a search for lower electronic states. rev-vdW-DF2's also tested for a magnet, and the other methods have spin only where it found one. Free molecules and solids were relaxed in rev-vdW-DF2 too, in cells and meshes of their own, and each method has one cutoff for them and the slab. Atoms count as bonded within 1.22 times the sum of their covalent radii plus 0.1 Å, and hollows of different stacking aren't told apart. Wavenumbers are with the slab held still, so by the reduced mass the stretch of a bond to one of its atoms is too low, by up to about half where that atom is much the lighter.", "search": "The learned potential PET-MAD relaxed 32 starts, which were made by docking it at random sites. It then tried 16 changes to the lowest. Another learned potential relaxed 96 more starts. DFT relaxed 5 of the proposed structures.", "known_errors": ["Against 9 binding energies of H, O and small molecules on Ru, Rh and Ir, derived from measurements, the mean absolute error was 0.33 eV (29% of the mean size) in rev-vdW-DF2, 0.49 (43%) in r²SCAN+rVV10, 0.33 (29%) in optB88-vdW and 0.29 (25%) in RPBE. In rev-vdW-DF2, all of them were too strong. RPBE's error is mostly that of NH₃ and two alkanes, which it binds too weakly or not at all. In rev-vdW-DF2, 7 differences between them of over 0.2 eV (0.61 on average) were 25% off, and 100% had the right sign. So rev-vdW-DF2 missed our pass mark (0.2 eV and 25%, with differences under 50% off and 85% right in sign). Trends between faces are barely tested. No measured case had a halogen, a precursor or a large ligand, or was on Mo or a compound.", "A random 75 early fragments were searched again, about three times as hard and from another seed. In rev-vdW-DF2 that found a state over 0.1 eV lower (3% of a mean formation energy) in 6 of them, by at most 0.8 eV. The larger ones among them had had about 50 to 65 starts on PET-MAD, where later ones have 112."], "adsorption_energy_eV": {"reaction": "CH3(g) → CH3*", "unpaired_electrons_in_the_gas": 1, "rev-vdW-DF2": -2.27, "r²SCAN+rVV10": -2.2, "optB88-vdW": -2.22, "RPBE": -1.65, "range": "0.62 eV, 30% of their mean size (0.07 eV without RPBE)", "signs": "agree"}, "formation_energy_eV": {"reaction": "CH4(g) → CH3* + 0.5 H2(g)", "rev-vdW-DF2": 0.19, "r²SCAN+rVV10": 0.15, "optB88-vdW": 0.19, "RPBE": 0.73, "range": "0.58 eV, 184% of their mean size (0.04 eV without RPBE)", "signs": "agree"}, "desorption": {"about": "Whole, by detailed balance with an ideal gas, assuming that every collision sticks with no barrier, on 15 sites a nm². It may react sooner. The adsorbate's atoms vibrate harmonically on a rigid slab, with imaginary modes and those under 50 cm⁻¹ raised to that, which understates the entropy of what is loosely bound.", "°C": [200, 300, 400], "rev-vdW-DF2_zero_point_change_on_adsorbing_eV": 0.11, "free_energy_of_adsorption_at_10_Pa_eV": {"rev-vdW-DF2": [-1.05, -0.81, -0.57], "r²SCAN+rVV10": [-0.98, -0.74, -0.5], "optB88-vdW": [-1.0, -0.76, -0.52], "RPBE": [-0.43, -0.19, 0.05]}, "log10_rate_constant_per_s": {"rev-vdW-DF2": [-6.9, -2.8, 0.0], "r²SCAN+rVV10": [-6.1, -2.2, 0.5], "optB88-vdW": [-6.4, -2.4, 0.3], "RPBE": [-0.2, 2.6, 4.6], "range": [6.7, 5.4, 4.6], "range_without_RPBE": [0.8, 0.6, 0.5]}}, "in_rev-vdW-DF2": {"bonded": "C to 2 Mo; H to 1 Mo", "bonds_to_the_slab_Å": {"C1–Mo(s)": [2.26, 2.54], "H4–Mo(s)": [2.13]}, "own_bonds_Å": {"C1–H2": 1.1, "C1–H3": 1.11, "C1–H4": 1.14}, "bader_charge_e": -0.46, "bader_charges_e": {"C1": -0.41, "H2": -0.01, "H3": 0.02, "H4": -0.06}, "work_function_eV": {"clean": 4.15, "with_it": 4.05}, "d_band_centre_of_the_bonded_atoms_when_clean_eV": -0.3, "largest_move_of_a_slab_atom_Å": 0.15, "wavenumbers_cm-1": "147 176 305 386 477 650 1212 1300 1393 2551 2902 2989", "poses_and_their_eV_above_it_on_the_structures_mesh": [["C to 2 Mo; H to 1 Mo", 0.0], ["C to 1 Mo", 0.04]], "structure_Å": "C1 0.00 0.00 1.62; H2 0.08 1.00 2.08; H3 0.50 -0.74 2.28; H4 -1.09 -0.30 1.76; Mo(s) -1.58 -0.51 -0.30; Mo(s) 1.23 -0.49 -0.21"}, "run_times": ["a search for a fragment's poses with the learned potential PET-MAD (112 atoms): 183 s on 16 vCPUs (AMD EPYC).", "relaxations with a learned potential, and not DFT (112 atoms): 6 s on one shared H100.", "rev-vdW-DF2 relaxation of a slab, 6 runs (108 to 112 atoms): 56 to 306 s each on 16 vCPUs (AMD EPYC, Intel Xeon).", "rev-vdW-DF2 single point on a slab, with a search for lower electronic states, 4 runs (108 to 112 atoms): 35 to 473 s each on 16 vCPUs (AMD EPYC, Intel Xeon).", "r²SCAN+rVV10 single point on a slab, with a search for lower electronic states, 2 runs (108 to 112 atoms): 175 to 332 s each on 16 vCPUs (AMD EPYC, Intel Xeon).", "optB88-vdW single point on a slab, with a search for lower electronic states, 2 runs (108 to 112 atoms): 241 to 247 s each on 16 vCPUs (Intel Xeon).", "RPBE single point on a slab, with a search for lower electronic states, 2 runs (108 to 112 atoms): 52 to 180 s each on 16 vCPUs (AMD EPYC, Intel Xeon).", "rev-vdW-DF2 force constants of an adsorbate by finite differences in the DFT code (112 atoms): 474 s on 16 vCPUs (AMD EPYC)."]}